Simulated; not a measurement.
{"property": "XPS core-level shifts at a defect", "host": "β-Ga₂O₃", "formula": "Ga2O3", "space_group": "C2/m", "defect": "Al on a site of Ga next to an interstitial O", "symbol": "Al_Ga–O_i(0)", "charge": 0, "series": ["Core-level shifts of Al in β-Ga₂O₃", "Core-level shifts of the host's atoms around a guest on a site of Ga next to an interstitial O in β-Ga₂O₃"], "method": "Every value is calculated by DFT, and not measured, in the plane-wave PAW program VASP 6.6.1. The cell has 170 sites, on a lattice from r²SCAN in our DFT code, with one mean-value k-point, a cutoff of 410 eV, a finer grid for the density than usual and the PAW files Al_GW, Ga_d_GW and O. The start is the lowest state of this charge in an earlier search of many sites, shapes and spins, in r²SCAN and HSE06. Its relaxation is in the meta-GGA r²SCAN, as a closed shell. That state's bonds, charges and core levels are used to choose at most three atoms, within 5.5 Å of the defect. On that structure, r²SCAN, the screened hybrid HSE06 and the GGA PBEsol give each one's binding energy as the difference of two total energies (ΔSCF), without and with a whole core hole. Its electron leaves the cell, the valence electrons relax, and the atoms and the other core electrons are held. The hole has no spin, and there is no spin–orbit coupling. Such an energy holds a constant of the PAW file, so only its shift is given, from a reference in the same supercell. Our own code aligns each cell with the perfect one by its far atoms' core levels, and takes out the potential of a charged defect's images, as Kumagai and Oba's point charges (Phys. Rev. B 89, 195205) in the crystal's calculated static permittivity. Bader charges are from critic2, with the smooth valence density summed in the whole density's basins, so they can differ from all-electron ones. The warm-ups start from neutral atoms' density, which in a charged cell draws a harmless warning from VASP's mixer (BRMIX).", "definitions": "A positive shift is to a higher binding energy. It's that between two peaks of one sample, with one Fermi level, in the limit of few defects. A defect that moves the Fermi level also moves all the peaks together, which isn't counted. A charged defect's own potential is counted, with no screening by free carriers or by a nearby defect of the other sign. The initial-state part is from the Kohn–Sham core level in the ground state, and the screening part is the rest, which is negative where the electrons screen the hole better than at the reference. The final state is the one that an SCF with a closed shell reached, and there are no satellites, widths or intensities. Few atoms lie beside a dilute defect, so a shift doesn't show that its peak could be seen. A small v is a vacancy.", "lab_check": "This method missed its lab check, whose mark was a mean miss of 25%. On 36 shifts of a host's atom with one or two known bonds changed, r²SCAN's mean miss was 0.63 eV, or 56% of the measured shifts' mean size (59% in HSE06 and 52% in PBEsol). Of the 34 that were measured at 0.3 eV or more, it gave 33 the right sign and 1 almost no shift, but it gave the smaller shift of Si–H in silicon the wrong sign. All are lines of O, C, Si, Ge or As, so no metal's line was checked, and none was measured at a lone defect in a bulk crystal. They are of the same bond at a surface, at an interface or in a film, where its strain, screening and charge differ. Our shift was too large in 13 of the 14 where our defect was charged (mostly O–H), and too small in 15 of the 22 where it was neutral. On 6 shifts between two forms of a guest, mostly in heavily doped or implanted samples, r²SCAN's mean miss was 2.55 eV (89%), with every sign right. Most of that miss is from two shifts in SiO₂ between forms of opposite charge, which it made about 2.5 times too large.", "known_error": "In our tests in r²SCAN, a cell about twice as large moved 35 shifts at 16 charged defects by a mean 0.02 eV (1.5% of their mean size) and at most 0.08, and 12 shifts at 6 neutral ones by a mean 0.04 eV (6%) and at most 0.15, at a deep defect in silicon. A cutoff of 600 eV with harder PAW files for the light elements moved 20 shifts by a mean 0.01 eV (0.7%). Like atoms' core levels in the perfect cells differ by up to 0.04 eV, and mostly by under 0.01, so a shift of under 0.1 eV means little. Searching 61 defects again, with three times the random moves, found a lower state at 7 of their 183 stable charges (4%).", "notes": ["In our tests on a few gas molecules, the frozen core of this PAW file for Al put two Al 2p shifts a mean 0.15 eV (12%) off all-electron ΔSCF's in PySCF."], "lines": [{"line": "Al 2p", "atom": "Al2", "which": "the defect's own Al", "neighbours_in_r²SCAN": "6 O at 1.84 to 2.02 Å", "Bader_charge_in_r²SCAN_e": 2.53, "against": "the line of Al_Ga(0) in the same crystal", "shift_eV": {"r²SCAN": 0.0, "HSE06": 0.01, "PBEsol": 0.0}, "agreement_between_methods": "The three methods agree that it's within 0.1 eV of zero. They span 0.01 eV.", "parts_in_r²SCAN_eV": {"initial_state": 0.02, "screening": -0.02}, "alignment_and_images_included_in_r²SCAN_eV": 0.05, "reference_sites_in_r²SCAN": [{"neighbours": "6 O at 1.88 to 2.00 Å", "Bader_charge_e": 2.53}]}, {"line": "O 1s", "atom": "O1", "which": "part of the defect itself, on no site of O's own or sharing one", "neighbours_in_r²SCAN": "1 O at 1.46 Å and 1 Ga at 1.92 Å", "Bader_charge_in_r²SCAN_e": -0.68, "against": "the mean line of O's sites in the perfect crystal", "shift_eV": {"r²SCAN": 1.1, "HSE06": 1.22, "PBEsol": 1.03}, "agreement_between_methods": "The three methods agree on the sign. They span 0.19 eV, or 17% of their mean size.", "parts_in_r²SCAN_eV": {"initial_state": 0.97, "screening": 0.13}, "alignment_and_images_included_in_r²SCAN_eV": 0.04, "reference_sites_in_r²SCAN": [{"share": 0.33, "neighbours": "4 Ga at 1.87 to 2.08 Å", "Bader_charge_e": -1.31, "shift_from_the_mean_eV": 0.1}, {"share": 0.33, "neighbours": "3 Ga at 1.84 to 1.94 Å", "Bader_charge_e": -1.3, "shift_from_the_mean_eV": 0.12}, {"share": 0.33, "neighbours": "3 Ga at 1.84 to 1.94 Å", "Bader_charge_e": -1.3, "shift_from_the_mean_eV": -0.22}]}, {"line": "O 1s", "atom": "O3", "which": "of the O at and around the defect, the one with the largest initial-state shift, which is bonded to the defect's own O", "neighbours_in_r²SCAN": "1 O at 1.46 Å, 1 Al at 1.84 Å and 1 Ga at 1.87 Å", "Bader_charge_in_r²SCAN_e": -0.83, "against": "the line of O on the same kind of site in the perfect crystal", "shift_eV": {"r²SCAN": 1.85, "HSE06": 1.95, "PBEsol": 1.79}, "shift_from_the_mean_line_of_all_its_sites_eV": {"r²SCAN": 1.63, "HSE06": 1.72, "PBEsol": 1.57}, "agreement_between_methods": "The three methods agree on the sign. They span 0.16 eV, or 9% of their mean size.", "parts_in_r²SCAN_eV": {"initial_state": 1.58, "screening": 0.27}, "alignment_and_images_included_in_r²SCAN_eV": 0.04, "reference_sites_in_r²SCAN": [{"share": 0.33, "neighbours": "4 Ga at 1.87 to 2.08 Å", "Bader_charge_e": -1.31, "shift_from_the_mean_eV": 0.1}, {"share": 0.33, "neighbours": "3 Ga at 1.84 to 1.94 Å", "Bader_charge_e": -1.3, "shift_from_the_mean_eV": 0.12}, {"is_this_atom's": true, "share": 0.33, "neighbours": "3 Ga at 1.84 to 1.94 Å", "Bader_charge_e": -1.3, "shift_from_the_mean_eV": -0.22}]}], "structure_in_r²SCAN": {"shape": "One Al lies on a 6-fold site of Ga, with 6 O at 1.84 to 2.02 Å. One O lies 0.87 Å from a 3-fold site of O, with 1 O at 1.46 Å and 1 Ga at 1.92 Å. Those two atoms are 2.84 Å apart. Of the host's other atoms, these have drawn apart: Ga–O from 1.94 to 2.70 Å. The site of Ga that holds Al is of kind 2 of 2, which has 6 O at 1.94 to 2.07 Å in the perfect crystal. The site of O that holds O and O is of kind 3 of 3, which has 3 Ga at 1.84 to 1.94 Å in the perfect crystal.", "largest_force_eV_per_Å": 0.02, "triplet_above_the_closed_shell_at_this_structure_and_k_point_eV": 3.51, "nearest_and_most_shifted_atoms": {"columns": "atom, x, y and z (Å from the defect's middle), Bader charge (e), and initial-state shift (eV; Al 2p, Ga 2p and O 1s) from its own site in the perfect crystal, or for one of the defect's own atoms from its reference", "rows": ["O1 -0.488 1.154 0.672 -0.68 +0.97", "Al2 0.488 -1.154 -0.671 +2.53 +0.02", "O3 0.272 -0.083 0.811 -0.83 +1.58", "O4 2.327 -1.070 -0.309 -1.38 -0.11", "O5 0.628 -2.499 -1.989 -1.41 -0.01", "O6 0.163 -2.578 0.530 -1.38 -0.21", "Ga7 0.427 2.168 -0.672 +1.98 +0.02", "O8 -1.368 -1.019 -1.216 -1.39 -0.07", "O9 0.609 0.466 -1.879 -1.38 +0.16", "Ga10 0.660 0.446 2.562 +1.95 +0.22", "O11 -1.500 2.122 -1.381 -1.30 -0.15", "Ga12 -2.735 2.027 0.035 +1.93 -0.03", "O13 -2.489 2.080 1.854 -1.28 -0.27", "O14 0.070 3.668 0.545 -1.30 -0.13", "Ga15 0.458 -4.105 -0.576 +1.99 -0.02", "O16 1.558 2.026 2.627 -1.29 +0.18", "O17 2.297 2.021 -0.223 -1.29 +0.16"]}, "references": {"Al_Ga(0)": "One Al lies on a 6-fold site of Ga, with 6 O at 1.88 to 2.00 Å. The site of Ga that holds Al is of kind 2 of 2, which has 6 O at 1.94 to 2.07 Å in the perfect crystal."}, "primitive_cell_Å": ["0.0000 3.0398 0.0000", "-1.3888 0.0000 5.6410", "6.1283 -1.5199 0.0022"], "supercell_matrix": [[-2, -2, -1], [-4, 1, 0], [1, -1, -2]], "nearest_image_Å": 12.6}, "run_times": ["r²SCAN relaxation in VASP, with core levels and a triplet's single point, 2 runs (170 to 171 atoms): 2,228 to 2,334 s each on 16 vCPUs (AMD EPYC).", "r²SCAN relaxation of the perfect cell in VASP, with core levels (170 atoms): 1,010 s on 16 vCPUs (AMD EPYC).", "r²SCAN single point in VASP, and its Bader charges in critic2, 3 runs (170 to 171 atoms): 614 to 876 s each on 16 vCPUs (AMD EPYC).", "r²SCAN single points without a core hole and with each, in VASP, from a semilocal warm-up, 3 runs (170 to 171 atoms): 685 to 1,488 s each on 16 vCPUs (AMD EPYC).", "HSE06 single point without a core hole, in VASP, from a semilocal warm-up, 3 runs (170 to 171 atoms): 2,395 to 3,861 s each on 16 vCPUs (AMD EPYC).", "HSE06 single point with a core hole, in VASP, from a semilocal warm-up, 7 runs (170 to 171 atoms): 2,647 to 4,254 s each on 16 vCPUs (AMD EPYC, Intel Xeon).", "PBEsol single points without a core hole and with each, in VASP, from a semilocal warm-up, 3 runs (170 to 171 atoms): 481 to 1,088 s each on 16 vCPUs (AMD EPYC).", "PBEsol single point without a core hole, in VASP, from a semilocal warm-up (170 atoms): 371 s on 16 vCPUs (AMD EPYC)."]}